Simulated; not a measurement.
{"formula": "Sr3GeS4", "space_group": "Pmn2_1", "property": "piezoelectric response", "method": {"name": "r²SCAN+rVV10, from the Berry phases and stresses of strained cells, the Born charges and the vibrations at Γ, at 0 K, with the response to a field in r²SCAN", "program": "dft", "known_error": "In our tests of r²SCAN on three crystals like wurtzite, d₃₃ was 2 to 20% from the measured one, and a soft crystal's coefficients, or those whose electrons' and atoms' parts largely cancel, can be much further off."}, "notes": ["The coefficients are the independent ones of one domain, in Voigt's notation, with x along a and y in the plane of a and b. e is for a held strain, and d for a free crystal. Both change sign in the inverted crystal.", "The remaining notes are on the crystal's structure and ground state.", "The gap in r²SCAN+rVV10 is typically 20 to 30% too narrow, by our tests."], "caution": "Some of these results are doubtful; see the notes after them.", "values": {"largest_longitudinal_e_C_per_m2": null, "largest_longitudinal_d_pC_per_N": null, "largest_shear_d_pC_per_N": null, "size_of_hydrostatic_d_pC_per_N": null, "largest_longitudinal_g_mV_m_per_N": null, "largest_thickness_coupling_k2_percent": null, "largest_shear_thickness_coupling_k2_percent": null, "largest_clamped_film_e31f_C_per_m2": null, "largest_harvesting_figure_GPa": null, "e_C_per_m2": null, "d_pC_per_N": null}, "structure": {"cell": {"a": 11.847, "b": 5.963, "c": 5.966}, "sites": [["Sr", "2a", 0, 0.2444, 0], ["Sr", "4b", 0.2499, 0.249, 0.4967], ["Ge", "2a", 0, 0.7767, 0.4672], ["S", "2a", 0, 0.1764, 0.4975], ["S", "2a", 0, 0.7471, 0.068], ["S", "4b", 0.2487, 0.7496, 0.4949]], "relaxed_in": "r²SCAN+rVV10", "starting_structure": "a calculated one from the Alexandria database"}, "ground_state": {"method": "r²SCAN+rVV10", "program": "dft", "energy_above_hull_meV_per_atom": 56, "magnetic_order": "none"}, "notes_on_the_results": {"notes": ["No reliable coefficients were found. With the atoms free, the lowest eigenvalue of the elastic constants, which counts a shear's constant twice, is −54.6 GPa. That rests on the vibration at 15 cm⁻¹, a small error in which would change it greatly, so the calculation can't tell whether the crystal is mechanically stable. The lowest eigenvalue belongs to the strain ε₅, with x along a and y in the plane of a and b. What the strained cells gave in r²SCAN+rVV10 follows. Those numbers are for a cell that is held in this shape, and don't count as results. Elastic constants, with the atoms free and no field: C₁₁ = 105, C₁₂ = 14.0, C₁₃ = 14.2, C₂₂ = 114, C₂₃ = 17.6, C₃₃ = 113, C₄₄ = 17.4, C₅₅ = −27.3 and C₆₆ = 4.8 GPa. Piezoelectric stress coefficients, with x along a and y in the plane of a and b: e₁₅ = −12.02, e₂₄ = 0.14, e₃₁ = −0.14, e₃₂ = 0.01 and e₃₃ = 0.02 C/m².", "The lowest vibration at Γ, at 15 cm⁻¹, is too near zero to tell whether the crystal would distort."]}, "run_times": {"this_property": ["r²SCAN+rVV10 finite-difference Γ-point phonons with their ground state (16 atoms, 48 k-points): 2.2 min on 16 vCPUs (AMD EPYC).", "r²SCAN DFPT permittivity and Born charges with their ground state (16 atoms, 48 k-points, further k-points of its own for the field's response): 51 s on 16 vCPUs (AMD EPYC).", "r²SCAN+rVV10 single point with Berry-phase polarisation (16 atoms, 75 k-points): 45 s on 4 vCPUs (Intel Xeon).", "r²SCAN+rVV10 single point with Berry-phase polarisation, 6 runs (16 atoms, 75 k-points): 7 to 18 s each on 16 vCPUs, summing to 69 s.", "Together these used 70 vCPU-minutes."]}}